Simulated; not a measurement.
{"formula": "Cu2NiO4", "space_group": "I4_1/a", "property": "shifts of the vibrations at Γ with pressure", "method": {"name": "harmonic modes at Γ, from force constants by displacements in r²SCAN+U, in cells with 2% less and more volume, with the shape and atoms relaxed, in the same magnetic order", "program": "The DFT code, with our own scripts for the modes and their slopes", "known_error": "We haven't tested a magnet's slopes against measurement, but in 14 insulators without moments, half of 62 measured slopes, all under 10 cm⁻¹ per GPa, were met within 0.4."}, "notes": ["A Grüneisen parameter is −d ln ν/d ln V, and a slope is that times the frequency over the bulk modulus, both at zero pressure and 0 K.", "In our tests, two codes' Grüneisen parameters differed by up to 0.15 for lines above 170 cm⁻¹, and mostly by up to 0.4 for those from 90 to 150, and none under 90 was compared. For a line near 90 cm⁻¹ that pressure softens fast, they were −5.9 and −4.4.", "Polar modes are taken at their transverse frequencies.", "Wavevectors q are in the reciprocal axes of the conventional cell.", "The remaining notes are on the crystal's structure and ground state.", "r²SCAN binds monovalent Cu in oxides too weakly against divalent Cu and the metal, by about 0.1 eV for each Cu atom in our test against measurement. So it makes Cu₂O unstable against CuO and Cu, though the real one is stable.", "In our tests on oxides of divalent Mn or Ni, the gap in r²SCAN with a U was mostly too narrow, by up to 1.8 eV.", "r²SCAN+U can choose the wrong magnetic order, or give one to a crystal that really has none."], "caution": "Some of these results are doubtful; see the notes after them.", "structure": {"origin_choice": 2, "cell": {"a": 5.286, "c": 9.634}, "sites": [["Cu", "8c", 0, 0, 0], ["Ni", "4b", 0, 0.25, 0.625], ["O", "16f", 0.1758, 0.0471, 0.8383]], "relaxed_in": "r²SCAN+U (U = 2.4 eV on Ni)", "starting_structure": "a calculated one from the Materials Project"}, "values": {"highest_mode_slope_cm-1_per_GPa": 4.5, "highest_mode_gruneisen_parameter": 0.98, "least_gruneisen_parameter_of_modes_from_50_cm-1": 0.12, "modes": [{"frequency_cm-1": 125, "symmetry": "Au", "allowed_in": "infrared", "gruneisen_parameter": 2.2, "slope_cm-1_per_GPa": 1.9, "kinetic_energy_and_motion": "Ni 75%, Cu 18%"}, {"frequency_cm-1": 132, "symmetry": "Bg", "allowed_in": "Raman", "gruneisen_parameter": 2.9, "slope_cm-1_per_GPa": 2.5, "kinetic_energy_and_motion": "Ni 98%"}, {"frequency_cm-1": 150, "symmetry": "Eg", "allowed_in": "Raman", "gruneisen_parameter": 0.8, "slope_cm-1_per_GPa": 0.8, "kinetic_energy_and_motion": "Ni 79%, O 21%"}, {"frequency_cm-1": 173, "symmetry": "Bu", "allowed_in": "neither Raman nor infrared", "gruneisen_parameter": 1.35, "slope_cm-1_per_GPa": 1.6, "kinetic_energy_and_motion": "Cu 70%, O 30%"}, {"frequency_cm-1": 176, "symmetry": "Eu", "allowed_in": "infrared", "gruneisen_parameter": 0.12, "slope_cm-1_per_GPa": 0.1, "kinetic_energy_and_motion": "Cu 56%, Ni 38%"}, {"frequency_cm-1": 203, "symmetry": "Au", "allowed_in": "infrared", "gruneisen_parameter": 1.05, "slope_cm-1_per_GPa": 1.4, "kinetic_energy_and_motion": "Cu 66%, O 34%"}, {"frequency_cm-1": 220, "symmetry": "Eu", "allowed_in": "infrared", "gruneisen_parameter": 0.51, "slope_cm-1_per_GPa": 0.8, "kinetic_energy_and_motion": "Cu 62%, Ni 24%"}, {"frequency_cm-1": 222, "symmetry": "Au", "allowed_in": "infrared", "gruneisen_parameter": 1.18, "slope_cm-1_per_GPa": 1.8, "kinetic_energy_and_motion": "Cu 93%"}, {"frequency_cm-1": 237, "symmetry": "Bu", "allowed_in": "neither Raman nor infrared", "gruneisen_parameter": 1.02, "slope_cm-1_per_GPa": 1.6, "kinetic_energy_and_motion": "Cu 91%"}, {"frequency_cm-1": 249, "symmetry": "Ag", "allowed_in": "Raman", "gruneisen_parameter": 1.94, "slope_cm-1_per_GPa": 3.3, "kinetic_energy_and_motion": "O 100%"}, {"frequency_cm-1": 274, "symmetry": "Eu", "allowed_in": "infrared", "gruneisen_parameter": 0.3, "slope_cm-1_per_GPa": 0.6, "kinetic_energy_and_motion": "Cu 67%, O 23%"}, {"frequency_cm-1": 325, "symmetry": "Eg", "allowed_in": "Raman", "gruneisen_parameter": 1.21, "slope_cm-1_per_GPa": 2.6, "kinetic_energy_and_motion": "O 79%, Ni 21%"}, {"frequency_cm-1": 369, "symmetry": "Bu", "allowed_in": "neither Raman nor infrared", "gruneisen_parameter": 0.48, "slope_cm-1_per_GPa": 1.2, "kinetic_energy_and_motion": "Cu 87%"}, {"frequency_cm-1": 375, "symmetry": "Bg", "allowed_in": "Raman", "gruneisen_parameter": 0.84, "slope_cm-1_per_GPa": 2.1, "kinetic_energy_and_motion": "O 99%"}, {"frequency_cm-1": 402, "symmetry": "Eu", "allowed_in": "infrared", "gruneisen_parameter": 0.76, "slope_cm-1_per_GPa": 2.0, "kinetic_energy_and_motion": "O 83%"}, {"frequency_cm-1": 423, "symmetry": "Bu", "allowed_in": "neither Raman nor infrared", "gruneisen_parameter": 1.06, "slope_cm-1_per_GPa": 3.0, "kinetic_energy_and_motion": "O 80%, Cu 20%"}, {"frequency_cm-1": 426, "symmetry": "Au", "allowed_in": "infrared", "gruneisen_parameter": 0.82, "slope_cm-1_per_GPa": 2.4, "kinetic_energy_and_motion": "O 85%, Cu 15%"}, {"frequency_cm-1": 480, "symmetry": "Bg", "allowed_in": "Raman", "gruneisen_parameter": 1.38, "slope_cm-1_per_GPa": 4.5, "kinetic_energy_and_motion": "O 100%"}, {"frequency_cm-1": 494, "symmetry": "Eg", "allowed_in": "Raman", "gruneisen_parameter": 0.92, "slope_cm-1_per_GPa": 3.1, "kinetic_energy_and_motion": "O 99%"}, {"frequency_cm-1": 516, "symmetry": "Ag", "allowed_in": "Raman", "gruneisen_parameter": 0.95, "slope_cm-1_per_GPa": 3.3, "kinetic_energy_and_motion": "O 100%; stretches Cu–O"}, {"frequency_cm-1": 574, "symmetry": "Ag", "allowed_in": "Raman", "gruneisen_parameter": 1.04, "slope_cm-1_per_GPa": 4.0, "kinetic_energy_and_motion": "O 100%; stretches Cu–O"}, {"frequency_cm-1": 574, "symmetry": "Eu", "allowed_in": "infrared", "gruneisen_parameter": 0.81, "slope_cm-1_per_GPa": 3.1, "kinetic_energy_and_motion": "O 69%, Cu 30%; stretches Cu–O"}, {"frequency_cm-1": 579, "symmetry": "Bu", "allowed_in": "neither Raman nor infrared", "gruneisen_parameter": 0.82, "slope_cm-1_per_GPa": 3.2, "kinetic_energy_and_motion": "O 82%, Cu 18%; stretches Cu–O"}, {"frequency_cm-1": 596, "symmetry": "Au", "allowed_in": "infrared", "gruneisen_parameter": 0.94, "slope_cm-1_per_GPa": 3.8, "kinetic_energy_and_motion": "O 64%, Cu 36%; stretches Cu–O"}, {"frequency_cm-1": 602, "symmetry": "Eg", "allowed_in": "Raman", "gruneisen_parameter": 0.89, "slope_cm-1_per_GPa": 3.6, "kinetic_energy_and_motion": "O 100%; stretches Cu–O"}, {"frequency_cm-1": 664, "symmetry": "Eu", "allowed_in": "infrared", "gruneisen_parameter": 0.9, "slope_cm-1_per_GPa": 4.0, "kinetic_energy_and_motion": "O 78%, Cu 22%; stretches Cu–O"}, {"frequency_cm-1": 664, "symmetry": "Bg", "allowed_in": "Raman", "gruneisen_parameter": 0.87, "slope_cm-1_per_GPa": 3.9, "kinetic_energy_and_motion": "O 100%; stretches Cu–O"}, {"frequency_cm-1": 670, "symmetry": "Au", "allowed_in": "infrared", "gruneisen_parameter": 0.94, "slope_cm-1_per_GPa": 4.2, "kinetic_energy_and_motion": "O 79%, Cu 21%; stretches Cu–O"}, {"frequency_cm-1": 686, "symmetry": "Bu", "allowed_in": "neither Raman nor infrared", "gruneisen_parameter": 0.98, "slope_cm-1_per_GPa": 4.5, "kinetic_energy_and_motion": "O 85%; stretches Cu–O"}], "bulk_modulus_GPa": 148, "percent_change_of_axes_for_1_percent_of_volume": {"a": 0.34, "c": 0.32}}, "ground_state": {"method": "r²SCAN+U", "program": "dft", "energy_above_hull_meV_per_atom": 76, "magnetic_order": "antiferromagnetic"}, "notes_on_the_results": {"notes": ["Its harmonic spectrum, by frozen waves, has a mode of 68i cm⁻¹ at the zone-boundary point q = (0, 0, 1), so the crystal may distort at 0 K, and all of this is for the undistorted structure."]}, "run_times": {"this_property": ["r²SCAN+U relaxation in a fixed cell, 5 runs (14 atoms, 300 k-points, spin-polarised): from 28 s (3 steps) to 43 s (4 steps) on 16 vCPUs (AMD EPYC), summing to 2.9 min.", "r²SCAN+U finite-difference Γ-point phonons with their ground state, 3 runs (14 atoms, 6×6×6 k-mesh, spin-polarised): 11 to 17 min each on 16 vCPUs (Intel Xeon), summing to 38 min.", "Together these used 11 vCPU-hours."]}}